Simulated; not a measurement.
{"formula": "Ti3NiPt2", "space_group": "Cmmm", "property": "orbital make-up of the electronic states", "method": {"name": "r²SCAN, with Löwdin's projections of the states", "program": "our DFT code", "known_error": "In our tests on 61 crystals, our DFT code and VASP agreed within 0.05 eV on a centre and 1 point on a share nine times in ten, but another choice of orbitals often changes a share by 10 to 60% of itself, and typically moves a centre by 0.1 eV, or by 0.3 for an early metal's d and 0.7 for a metal's p."}, "notes": ["Our DFT code projects the states on free atoms' orbitals, made orthogonal by Löwdin's method, and our own script averages over energy, so counts and shares are approximate.", "A shell's centre is the mean energy of the middle 80% of its filled states, over all its element's atoms, and its marks are the means around their 10% and 90% points. Its count includes its share of the bonds, so a formally empty shell has one too.", "Energies are from the Fermi level, and states are counted down to −12 eV, or −17 for Ti 3d. A shell may have gaps between its marks, so its centre is a mean and needn't be a level. Weight in a distant band can pull a mark far out, and the centre too.", "Densities of states are of both spins, and are converged to about 5%, except beside narrow peaks and in dips. Those at the Fermi level are averaged over about 0.1 eV, so beside a steep edge they take in its tail.", "The rest of the states lies in shells that aren't named, such as most elements' outer s, or in no orbital, as between the atoms. Most metals' empty p shells aren't projected on, so their neighbours' counts and shares take in part of that weight.", "These states are calculated without spin–orbit coupling, which would split Pt 5d.", "The remaining notes are on the crystal's structure and ground state.", "r²SCAN can give a metal moments that are too large, or that the real one lacks, and can choose the wrong order."], "structure": {"cell": {"a": 3.927, "b": 11.779, "c": 3.809}, "sites": [["Ti", "2a", 0, 0, 0], ["Ti", "4i", 0, 0.3378, 0], ["Ni", "2c", 0.5, 0, 0.5], ["Pt", "4j", 0, 0.1631, 0.5]], "relaxed_in": "r²SCAN", "starting_structure": "a calculated one from the Alexandria database"}, "values": {"filled_shells": {"Ti 3d": {"electrons_per_atom": 2.9, "centre_eV": -2.08, "lower_mark_eV": -5.2, "upper_mark_eV": -0.3}, "Ni 3d": {"electrons_per_atom": 8.8, "centre_eV": -2.13, "lower_mark_eV": -3.6, "upper_mark_eV": -1.2}, "Pt 5d": {"electrons_per_atom": 8.9, "centre_eV": -4.29, "lower_mark_eV": -5.6, "upper_mark_eV": -2.4}}, "states_at_the_fermi_level_per_eV_per_atom": 0.67, "mean_states_per_eV_per_atom_in_ranges_from_the_fermi_level": {"−1.5 to 0 eV": 0.84, "−0.3 to 0 eV": 0.7, "0 to 0.3 eV": 0.77, "0 to 1.5 eV": 0.99}, "shares_at_the_fermi_level_percent": {"Ti 3d": 65, "Ni 3d": 14, "Pt 5d": 11, "the rest": 11}, "states_at_the_fermi_level_per_eV_per_atom_of_its_element": {"Ti 3d": 0.87, "Ni 3d": 0.55, "Pt 5d": 0.22}}, "ground_state": {"method": "r²SCAN", "program": "our DFT code", "energy_above_hull_meV_per_atom": 47, "magnetic_order": "antiferromagnetic"}, "notes_on_the_results": {"notes": ["Within 1.5 eV of the Fermi level the density of states, per eV and atom and averaged over about 0.1 eV, is highest (1.31) at +1.15 eV. Within 1.5 eV of the Fermi level it is lowest (0.67) at −0.05 eV."]}, "run_times": {"this_property": ["Our DFT code, r²SCAN single point with density of states (12 atoms, 500 k-points, 2,916-point k-mesh for the density of states, spin-polarised): 2.2 min on 16 vCPUs (Intel Xeon)."]}}